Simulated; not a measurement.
{"formula": "Pb2InPuBr8", "space_group": "P2/m", "property": "effective masses", "method": {"name": "r²SCAN+rVV10 without spin–orbit coupling or phonons, as the bare bands' conductivity masses, averaged over each edge's carriers at 300 K", "program": "The DFT code and BoltzTraP2 26.3.1", "known_error": "We have no test on magnets or on bands as narrow as its electrons', whose masses depend strongly on the functional, and whose real carriers often hop as small polarons."}, "notes": ["A carrier's mass is the harmonic mean over directions.", "The distance to the next band is the least at one k-point, among the states within 0.1 eV of the edge.", "A density-of-states mass is that of one band with both spins which would hold as many carriers.", "The moments are held in their order, which a real crystal may have lost at 300 K. Another order, even of nearly the same energy, can halve or double a heavy mass.", "Values are capped at 50 mₑ. A heavier mass is only rough, and the interpolation's noise can make it far too light.", "In reality an actinide's 5f bands are much changed by spin–orbit coupling and by correlation, which are left out, so the figures for any edge that is made of them are only a rough guide.", "Coordinates of k are in the reciprocal axes of the conventional cell.", "The remaining notes are on the crystal's structure and ground state.", "A partly filled 5f shell has several states in r²SCAN, and a calculation can end in one that is up to 0.1 eV per atom above the lowest, with another gap and another ranking of the magnetic orders.", "r²SCAN puts the filled 5f levels of plutonium too high and the empty ones too low, so the real gap may be much wider than r²SCAN's, as it was by 1.5 to 2 eV in our tests of three dioxides.", "r²SCAN+rVV10 can choose the wrong magnetic order, or give one to a crystal that really has none."], "caution": "Some of these results are doubtful; see the notes after them.", "structure": {"cell": {"a": 6.844, "b": 9.074, "c": 7.063, "beta": 90.88}, "sites": [["Pb", "2i", 0, 0.247, 0], ["In", "1g", 0.5, 0, 0.5], ["Pu", "1h", 0.5, 0.5, 0.5], ["Br", "2m", 0.2436, 0, 0.8711], ["Br", "2n", 0.2655, 0.5, 0.841], ["Br", "4o", 0.2439, 0.275, 0.3593]], "relaxed_in": "r²SCAN+rVV10", "starting_structure": "a calculated one from the Alexandria database"}, "values": {"electron_mass_mₑ": 14, "electron_masses_by_direction_mₑ": {"along [101]": 5.1, "at 3° from [10−1]": 45, "along b": "over 50"}, "electron_density_of_states_mass_mₑ": 8.4, "effective_density_of_conduction_states_at_300_K_per_cm3": 6.1e+20, "conduction_bottom_at": "zone-boundary point k = (0.5, 0.5, −0.5)", "distance_to_the_next_conduction_band_of_its_spin_eV": 0.0, "distance_to_the_conduction_bottom_of_the_other_spin_eV": 1.31, "hole_mass_mₑ": 1.2, "hole_masses_by_direction_mₑ": {"along b": 0.59, "at 4° from [101]": 1.6, "at 6° from [10−1]": 4.8}, "hole_density_of_states_mass_mₑ": 1.0, "effective_density_of_valence_states_at_300_K_per_cm3": 2.5e+19, "valence_top_at": "zone-boundary point k = (0, 0.5, 0)", "distance_to_the_next_valence_band_of_its_spin_eV": 0.07, "distance_to_the_valence_top_of_the_other_spin_eV": 0.19}, "ground_state": {"method": "r²SCAN+rVV10", "program": "dft", "energy_above_hull_meV_per_atom": 69, "magnetic_order": "ferromagnetic", "kind_of_order_is_decided_in_this_method": false}, "notes_on_the_results": {"notes": ["Electrons, whose edge lies at the zone-boundary point k = (0.5, 0.5, −0.5): 5.14 mₑ along [101], 44.7 at 3° from [10−1] and 320 along b, with a harmonic mean of 13.6. Their density-of-states mass, that of one band with both spins which would hold as many carriers as all their valleys do, is 8.43 mₑ. At the edge's own wavevector, the next band of its spin lies 0.05 eV higher. Among the states within 0.1 eV of the edge, that vertical distance falls to zero. The other spin's edge lies about 1.31 eV higher.", "The gap of these bands, 0.81 eV, is well under HSE06's, 2.14, so their edges may be other states than the real ones, or have other shapes.", "A check of the slopes at some points suggests that the interpolation makes the electrons about 11% too heavy.", "The remaining notes are on the crystal's structure and ground state.", "The ground state's moments on plutonium are the spins alone, without the orbital moments that spin–orbit coupling brings. The real moments on plutonium, and their order, may be quite different, or they may vanish.", "The magnetic order is undecided, since the lowest states are too close to rank with confidence.", "The gap depends on the order: in r²SCAN+rVV10 and on the same k-points, another state, with opposed spins and no net moment, has a gap that is 0.09 eV wider."]}, "run_times": {"this_property": ["r²SCAN+rVV10 single point with band energies, 5 runs (12 atoms, 96 k-points, spin-polarised): from 84 s (bands at 320 k-points) to 3.3 min (bands at 259 k-points) on 16 vCPUs, summing to 11 min.", "BoltzTraP2, band interpolation and Boltzmann transport (12 atoms, 5 bands, 522 irreducible k-points): 6 s on 4 vCPUs (AMD EPYC).", "Together these used 2.9 vCPU-hours."]}}